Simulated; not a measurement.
{"formula": "Ta2Mn2Ir2GaAl", "space_group": "P-4m2", "property": "elastic stiffness", "method": {"name": "r²SCAN, from the stresses under strains of about 1% with the atoms relaxed, at 0 K", "program": "dft", "known_error": "In our tests of r²SCAN on semiconductors and insulators without moments, the bulk modulus was typically 6% from the measured one (167 crystals), and the shear modulus 4%, mostly too high (57). The strained cells have tetrahedra with Blöchl's correction."}, "notes": ["The constants are the independent ones, in Voigt's notation, with x along a and y in the plane of a and b.", "The first three moduli are a polycrystal's, as Hill's means of Reuss's and Voigt's bounds, and they give the sound speeds and the Debye temperature. The hydrostatic bulk modulus is a single crystal's, in the limit of zero pressure. The minimum conductivity is Cahill's estimate of what vibrations alone would carry in the same solid fully disordered, at high temperature, and isn't the crystal's.", "An elastically stable crystal can still have unstable vibrations.", "The values leave out spin–orbit coupling.", "The remaining notes are on the crystal's structure and ground state.", "In an intermetallic compound, boride, carbide or silicide of a transition metal, the gap in r²SCAN can be too wide as well as too narrow."], "structure": {"cell": {"a": 4.3, "c": 6.083}, "sites": [["Ta", "1a", 0, 0, 0], ["Ta", "1c", 0.5, 0.5, 0.5], ["Mn", "2g", 0, 0.5, 0.25], ["Ir", "2g", 0, 0.5, 0.7473], ["Ga", "1b", 0.5, 0.5, 0], ["Al", "1d", 0, 0, 0.5]], "relaxed_in": "r²SCAN", "starting_structure": "a calculated one from the Open Quantum Materials Database"}, "values": {"bulk_modulus_GPa": 254, "shear_modulus_GPa": 134, "young_modulus_GPa": 343, "poisson_ratio": 0.28, "elastically_stable": true, "elastic_constants_GPa": {"C11": 438, "C12": 149, "C13": 174, "C33": 414, "C44": 145, "C66": 120}, "density_g_per_cm3": 14.1, "hydrostatic_bulk_modulus_GPa": 254, "bulk_modulus_bounds_GPa": [254, 254], "shear_modulus_bounds_GPa": [134, 135], "universal_anisotropy_index": 0.04, "bulk_over_shear_modulus": 1.89, "young_moduli_along_x_y_z_GPa": [350, 350, 311], "linear_compressibilities_along_x_y_z_per_TPa": [1.31, 1.31, 1.31], "longitudinal_sound_speed_km_per_s": 5.55, "transverse_sound_speed_km_per_s": 3.09, "mean_sound_speed_km_per_s": 3.44, "debye_temperature_K": 424, "minimum_lattice_thermal_conductivity_W_per_m_K": 1.1}, "ground_state": {"method": "r²SCAN", "program": "dft", "energy_above_hull_meV_per_atom": 55, "magnetic_order": "none"}, "run_times": {"this_property": ["r²SCAN relaxation in a fixed cell for the elastic constants, 4 runs (8 atoms, 2,816 k-points): from 25 s (2 steps) to 49 s (4 steps) on 16 vCPUs (AMD EPYC), summing to 2.4 min."]}}